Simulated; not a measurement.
{"formula": "BaLaAlTe4", "space_group": "P2_1/m", "property": "Bader charges", "method": {"name": "r²SCAN+rVV10, with Bader's analysis of the density", "program": "our DFT code", "known_error": "In our tests on over 100 crystals, our DFT code's and VASP's mean charges of an element differed by 0.01 e in the median, and by about 0.3 e at most, in perchlorates, where our DFT code's match a calculation with all the electrons."}, "notes": ["A Bader charge is not an oxidation state: in a salt it's usually smaller, and in an alloy it also counts how the atoms share the space.", "Our own script averages the atoms' charges, and gives any maximum of the density on a bond between two like atoms of a non-metal or metalloid to those atoms.", "The values leave out spin–orbit coupling.", "The remaining notes are on the crystal's structure and ground state.", "Without spin–orbit coupling, a narrow gap in r²SCAN+rVV10 of a compound of Sb, Te, Hg or Tl can be too wide as well as too narrow.", "With spin–orbit coupling a gap in r²SCAN+rVV10 is usually too narrow, so it needn't be nearer the real one than the gap without."], "structure": {"cell": {"a": 7.41, "b": 7.55, "c": 9.307, "beta": 107.71}, "sites": [["Ba", "2e", 0.2405, 0.25, 0.0587], ["La", "2e", 0.2339, 0.25, 0.558], ["Al", "2e", 0.7724, 0.25, 0.684], ["Te", "2e", 0.5703, 0.25, 0.4046], ["Te", "2e", 0.5831, 0.25, 0.8756], ["Te", "4f", 0.0126, 0.5108, 0.7342]], "relaxed_in": "r²SCAN+rVV10", "starting_structure": "a calculated one from the Alexandria database"}, "values": {"mean_charges_e": {"Ba": 1.45, "La": 1.77, "Al": 2.03, "Te": -1.31}, "mean_basin_volumes_Å3": {"Ba": 29.3, "La": 24.2, "Al": 7.5, "Te": 46.8}}, "ground_state": {"method": "r²SCAN+rVV10", "program": "our DFT code", "energy_above_hull_meV_per_atom": 40, "magnetic_order": "none"}, "run_times": {"this_property": ["Our DFT code, r²SCAN+rVV10 single point with Bader charges (14 atoms, 80 k-points): 20 s on 16 vCPUs (AMD EPYC)."]}}